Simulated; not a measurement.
{"step": "Ta(CH3OH)(CH3O)2(NH2)* → Ta(CH3O)2(NH2)* + CH3OH*", "face": "ε-TaN(10-11)", "about": "Part of a network of reactions for the thermal atomic layer deposition of TaN on itself. The slab was cut from the crystal at rev-vdW-DF2's lattice (a = 5.210, c = 2.913 Å), and is 9.2 Å thick, with its lowest 58% of atoms held and N outermost. In rev-vdW-DF2 it had the lowest surface energy of 12 endings with the film's own formula, of 4 low-index faces that aren't polar, each in its smallest cell. In rev-vdW-DF2's tests of this slab with Cl, CO and an adatom, a finer k-mesh than the energies' moved an energy of adsorption by up to 0.02 eV (0.7%), a wider cell (where the site was the same) by 0.006 eV (0.3%), and more held layers by 0.03 eV (1.1%), where the percentages are of those energies' mean size. Vibrations are taken on a rigid slab, so by the reduced mass the stretch of a bond to one of its N, other than H's, can be a quarter or more too low. The film is taken to be this form of the crystal, though it may grow in another, or be amorphous.", "method": "Plane-wave PAW DFT in our DFT code. rev-vdW-DF2 made the structures and vibrations, from starts that learned potentials proposed, and r²SCAN+rVV10, optB88-vdW and RPBE are single points on those structures. optB88-vdW is close kin to rev-vdW-DF2, so their agreement shows little, and RPBE has no dispersion, so it binds large fragments too weakly. A star marks what is adsorbed. Each fragment is alone in its cell on a clean face, where a film that grows is crowded and rough. Energies are electronic, with no zero-point energy unless they say so. The slab is Ta48N48, with its lowest 56 atoms held, in a cell of 1.12 nm² by 27.5 Å, with a dipole correction. Its k-mesh is 2×2 shifted for structures and 3×3 shifted for energies, which are extrapolated from a Gaussian smearing of 0.2 eV. Each energy had a search for lower electronic states. rev-vdW-DF2's also tested for a magnet, and the other methods have spin only where it found one. Wavenumbers are with the slab held still, so by the reduced mass the stretch of a bond to one of its atoms is too low, by up to about half where that atom is much the lighter. Reactants and products are each at their lowest found, and apart, from runs that aren't among those timed here. Atoms count as bonded within 1.22 times the sum of their covalent radii plus 0.1 Å, and hollows of different stacking aren't told apart.", "search": "The learned potential PET-MAD began 18 scans and 40 guesses with the bonds half made, and refined the lowest, which it also tried at 24 other places. Another learned potential climbed from 32 copies of the lowest tops. DFT tried 2 of the lowest paths, and a lower one may exist. Moves between sites and conformers are taken to be faster than the step. One calculator jumped between all these structures, which is the likely cause of any warning on its trajectory's energy.", "known_errors": ["Against 15 barriers of small molecules on Ru, Rh, Ir and NiAl, derived from measurements (three are those of functionals that match molecular beams, one of them RPBE), the mean absolute error was 0.41 eV (46% of the mean size) in rev-vdW-DF2, 0.50 (55%) in r²SCAN+rVV10, 0.35 (39%) in optB88-vdW and 0.16 (18%) in RPBE. On average rev-vdW-DF2 put the 7 from the gas 0.56 eV (77%) too low, the 5 splittings on the surface 0.29 eV (31%) too low and the 3 recombinations 0.28 eV (22%) too high. In rev-vdW-DF2, 29 differences between them of over 0.2 eV (0.87 on average) were 58% off, and 86% had the right sign. So rev-vdW-DF2 missed our pass mark (0.2 eV and 25%, with differences under 50% off and 85% right in sign). RPBE met it. Trends between faces are barely tested. No measured case had a halogen, a precursor or a large ligand, or was on Mo or a silicide.", "In all 26 whole reactions that were checked against tabulated enthalpies (of metal halides, carbonyls and RuO₄), all four methods put the way from the gaseous precursor to the film too far uphill, by a mean 1.6 to 1.9 eV a molecule (47% to 57% of the mean size). Their spread doesn't show this error, and how it's shared among the steps is unknown.", "A random 162 steps were searched again on PET-MAD alone, about three times as hard and from another seed. In rev-vdW-DF2 its top was over 0.1 eV lower (about 14% of a typical barrier) in 24, and that much higher in 11. Only 10 of the lower ones were converged saddles that lead to the products, and those were at most 0.5 eV lower.", "As a test of the program alone, VASP made r²SCAN+rVV10 single points on the same structures for 1099 steps of smaller fragments without spin. Its barriers differed from our DFT code's by a mean 0.004 eV (0.6% of their mean size), and by at most 0.03."], "outcome": "The top is a saddle that was converged on DFT's forces, with a negative curvature along its mode. DFT relaxations from its two sides gave the structures before and after it. Those could stop at 0.05 eV/Å, so either may be a shelf and no true minimum.", "top_above_the_reactants_eV": {"rev-vdW-DF2": 0.36, "r²SCAN+rVV10": 0.45, "optB88-vdW": 0.34, "RPBE": -0.22, "range": "0.67 eV, 196% of their mean size (0.11 eV without RPBE)"}, "reaction_energy_eV": {"rev-vdW-DF2": -0.65, "r²SCAN+rVV10": -0.65, "optB88-vdW": -0.59, "RPBE": -1.04, "range": "0.45 eV, 61% of their mean size (0.06 eV without RPBE)", "signs": "agree"}, "rates": {"about": "By transition-state theory, at kT/h over the highest in free energy of the top and the two sides, with no tunnelling, diffusion or count of equivalent paths. Where two fragments meet, a constant is per site, and is to be multiplied by both coverages. The adsorbate's atoms vibrate harmonically on a rigid slab, with imaginary modes and those under 50 cm⁻¹ raised to that, which understates the entropy of what is loosely bound.", "°C": [200, 300, 400], "forward": {"rev-vdW-DF2_zero_point_change_to_the_top_eV": -0.06, "rev-vdW-DF2_prefactor_over_the_top_at_300_°C_per_s": "1.3e+15", "log10_rate_constant_per_s": {"rev-vdW-DF2": [11.8, 12.4, 12.9], "r²SCAN+rVV10": [10.8, 11.6, 12.2], "optB88-vdW": [12.0, 12.6, 13.1], "RPBE": [13.0, 13.1, 13.1], "range": [2.2, 1.5, 0.9], "range_without_RPBE": [1.2, 1.0, 0.9]}}, "backward": {"rev-vdW-DF2_zero_point_change_to_the_top_eV": -0.06, "rev-vdW-DF2_prefactor_over_the_top_at_300_°C_per_s": "2.1e+13", "log10_rate_constant_per_s": {"rev-vdW-DF2": [3.2, 5.0, 6.3], "r²SCAN+rVV10": [2.2, 4.2, 5.6], "optB88-vdW": [4.0, 5.7, 6.9], "RPBE": [0.2, 2.2, 3.6], "range": [3.8, 3.5, 3.3], "range_without_RPBE": [1.8, 1.5, 1.3]}}}, "in_rev-vdW-DF2": {"apart": {"Ta(CH3OH)(CH3O)2(NH2)*": "Ta to 1 N and 4 Ta; O to 1 Ta (×2); N to 1 Ta", "Ta(CH3O)2(NH2)*": "Ta to 2 N and 4 Ta; O to 1 Ta; N to 1 Ta", "CH3OH*": "O to 1 Ta"}, "along_the_path": {"before": {"eV_against_the_top_on_the_structures_mesh": -0.2, "parting_Ta1–O6_Å": 2.36, "bonded": "Ta to 1 N and 4 Ta; O to 2 Ta; N to 1 Ta"}, "top": {"eV_against_the_top_on_the_structures_mesh": 0.0, "parting_Ta1–O6_Å": 3.21, "bonded": "Ta to 1 N and 4 Ta; O to 1 Ta; N to 1 Ta"}, "after": {"eV_against_the_top_on_the_structures_mesh": -0.16, "parting_Ta1–O6_Å": 4.41, "bonded": "Ta to 1 N and 4 Ta; O to 1 Ta; N to 1 Ta"}}, "at_the_top": {"bonds_to_the_slab_Å": {"Ta1–N(s)": [2.02], "Ta1–Ta(s)": [2.74, 3.03, 3.43, 3.64], "O12–Ta(s)": [2.16], "N18–Ta(s)": [2.25]}, "own_bonds_Å": {"C2–O6": 1.43, "Ta1–O12": 2.12, "C8–O12": 1.45, "Ta1–O17": 1.89, "C13–O17": 1.41, "Ta1–N18": 2.14}, "bader_charge_e": 0.02, "bader_charges_e": {"Ta1": 1.89, "C2": 0.49, "O6": -1.09, "C8": 0.43, "O12": -1.2, "C13": 0.53, "O17": -1.13, "N18": -1.31}, "work_function_eV": {"clean": 4.28, "with_it": 3.21}, "d_band_centre_of_the_bonded_atoms_when_clean_eV": 0.9, "largest_move_of_a_slab_atom_Å": 0.18, "wavenumbers_cm-1": "54i 52 64 67 69 75 86 92 101 104 138 142 149 152 154 182 195 229 258 308 345 412 497 507 515 639 697 792 943 1011 1079 1087 1120 1121 1132 1135 1150 1368 1401 1407 1414 1419 1430 1432 1437 1438 1453 1496 2845 2878 2923 2937 2946 2981 3001 3019 3019 3326 3396 3406", "structure_Å": "Ta1 0.00 0.00 1.35; C2 2.39 -2.66 3.14; H3 2.48 -2.06 4.06; H4 3.01 -2.19 2.35; H5 2.78 -3.67 3.34; O6 1.01 -2.69 2.78; H7 0.93 -3.20 1.94; C8 -2.09 2.19 2.32; H9 -3.02 2.58 1.90; H10 -2.33 1.36 3.01; H11 -1.54 2.97 2.86; O12 -1.27 1.70 1.23; C13 2.65 1.21 2.65; H14 2.90 1.20 3.73; H15 2.73 2.24 2.27; H16 3.38 0.57 2.12; O17 1.35 0.71 2.46; N18 -1.33 -1.66 1.58; H19 -2.36 -1.60 1.57; H20 -1.05 -2.25 2.37; Ta(s) 0.62 0.30 -1.30; Ta(s) -2.86 0.26 -0.89; Ta(s) -0.62 2.83 -0.49; Ta(s) -0.73 -2.29 -0.49; N(s) 1.05 -1.25 0.16"}}, "notes": ["In RPBE the top lies below the reactants or the products, so the barrier is only the rise to the higher of those."], "run_times": ["a search for a fragment's poses with the learned potential PET-MAD (116 atoms): 1,587 s on 16 vCPUs (AMD EPYC).", "a search for a step's saddles with the learned potential PET-MAD (116 atoms): 2,116 s on 16 vCPUs (AMD EPYC).", "rev-vdW-DF2 search for a saddle and its ends in our DFT code, with the learned potential PET-MAD choosing the steps (116 atoms): 4,237 s on 16 vCPUs (Intel Xeon).", "rev-vdW-DF2 relaxation of a slab in our DFT code (96 atoms): 72 s on 16 vCPUs (AMD EPYC).", "rev-vdW-DF2 single point on a slab in our DFT code, with a search for lower electronic states, 3 runs (96 to 116 atoms): 88 to 1,615 s each on 16 vCPUs (AMD EPYC, Intel Xeon).", "r²SCAN+rVV10 single point on a slab in our DFT code, with a search for lower electronic states, 2 runs (96 to 116 atoms): 280 to 412 s each on 16 vCPUs (AMD EPYC, Intel Xeon).", "optB88-vdW single point on a slab in our DFT code, with a search for lower electronic states, 2 runs (96 to 116 atoms): 127 to 261 s each on 16 vCPUs (Intel Xeon).", "RPBE single point on a slab in our DFT code, with a search for lower electronic states, 2 runs (96 to 116 atoms): 103 to 127 s each on 16 vCPUs (AMD EPYC, Intel Xeon).", "searches for saddles and their ends with a learned potential, and not DFT (116 atoms): 18 s on one shared H100.", "rev-vdW-DF2 force constants of an adsorbate by finite differences in our DFT code, 4 runs (116 atoms): 1,341 to 2,080 s each on 16 vCPUs (AMD EPYC, Intel Xeon)."]}